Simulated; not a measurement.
{"formula": "SmAlO3", "space_group": "Pnma", "property": "the elastic constants, and the bulk, shear and Young's moduli, in a hybrid", "method": {"name": "small strains in a hybrid, starting from the crystal as relaxed in HSEsol", "program": "dft", "run_in": "HSEsol", "as_run": ["The DFT code strained the relaxed crystal in HSEsol. Its stresses are corrected for a coarse k-mesh by runs of r²SCAN."], "in_general": "The crystal is strained slightly along each independent direction, in the hybrid that relaxed it and its own magnetic order. Each cell's atoms are relaxed on a coarse k-mesh, and r²SCAN's change of stress on a fine one corrects for that, except in a magnetic or correlated insulator, or where a strain nearly closes r²SCAN's gap. The moduli are Hill's means at 0 K. The DFT code relaxes the crystal and each strained cell's atoms, and gives the stresses. Our own scripts combine them and fit the constants.", "caveats": ["Our PAW files hold the 4f electrons of Sm in the core, as those of a trivalent ion, so its 4f moments and levels are left out unless a method treats that shell by name."]}, "notes": ["The DFT code strained the relaxed crystal in HSEsol. Its stresses are corrected for a coarse k-mesh by runs of r²SCAN."], "structure": {"cell": {"a": 5.254, "b": 7.405, "c": 5.239}, "sites": [["Sm", "4c", 0.0318, 0.25, 0.4924], ["Al", "4a", 0, 0, 0], ["O", "4c", 0.489, 0.25, 0.5683], ["O", "8d", 0.2213, 0.5366, 0.722]], "relaxed_in": "HSEsol", "starting_structure": "a measured one from the Crystallography Open Database"}, "values": {"bulk_modulus_in_GPa": 208, "shear_modulus_in_GPa": 128, "Young's_modulus_in_GPa": 320}, "notes_on_the_results": {"notes": ["Elastic constants in GPa (atoms relaxed under strains of about 1%, x along a and y in the plane of a and b): C₁₁ = 317, C₁₂ = 113, C₁₃ = 126, C₂₂ = 359, C₂₃ = 161, C₃₃ = 419, C₄₄ = 155, C₅₅ = 109, C₆₆ = 157.", "A polycrystal, by Hill's mean: bulk modulus 208 GPa, shear modulus 128 GPa, Young's modulus 320 GPa, Poisson's ratio 0.24.", "Held at the hybrid's lattice and not its own, and with its atoms relaxed, r²SCAN gives a bulk modulus of 219 GPa and a shear modulus of 131 GPa."]}, "run_times": {"this_calculation": ["r²SCAN relaxation in a fixed cell for the elastic constants, 7 runs (20 atoms, 96 k-points, 5 steps): 15 to 57 s each on 16 vCPUs, summing to 3.2 min.", "HSEsol relaxation in a fixed cell for the elastic constants, 6 runs (20 atoms, 3×3×3 k-mesh): from 98 s to 3.8 min (both of those: 4 steps) on 16 vCPUs, summing to 18 min.", "r²SCAN single point for the elastic constants, 12 runs (20 atoms): from 4 s (3×3×3 k-mesh) to 15 s (96 k-points) on 4 vCPUs (AMD EPYC), summing to 1.9 min.", "Together these used 5.7 vCPU-hours."]}}